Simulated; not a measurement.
{"formula": "LaRhO3", "space_group": "Pnma", "property": "point defect", "of": {"defect": "O vacancy", "site": ["O", "8d", 0.2004, 0.5493, 0.6951]}, "method": {"name": "r²SCAN supercell at one k-point, searched from several starting structures in PBEsol, corrected for its size, and set against HSE06's band edges", "program": "VASP 6.6.1, with our DFT code for the band edges and the permittivity, and pydefect 0.10.1 for the correction", "known_error": "Seven anion vacancies' levels were 0.6 eV from measured ones on average; formation energies were 0.5 eV off for Schottky and Frenkel pairs, nearly all in halides, and a like calculation of neutral oxygen vacancies was 0.8 eV off."}, "notes": ["Charges from +2 to −2 were calculated, in a supercell of 80 atoms whose images lie 11.0 Å apart. There, at one mean-value k-point, away from Γ, VASP relaxed eleven defect structures with PBEsol, and then, with r²SCAN, the best at each charge that the defect held. A relaxation stops, often at its first step in the second functional, once it is predicted to gain under 4 meV more in the first or 8 meV in the second, and that gain is counted. One that runs out of steps may have up to 50 meV left. The size correction (after Kumagai and Oba) uses a static permittivity of 21 to 22 by axis. Of two sites it is on the one that is lowest at a charge of +2, by 0.30 eV in PBEsol. Its other charges were started only there, and on another site its levels may differ.", "This method has missed carriers that trap themselves on low-spin Co in its oxides, so it may miss one on Rh here, and a level near a band edge may in truth be deeper.", "O₂ is taken as no richer than at 1000 K and 1 bar, and all else is at 0 K.", "Each charge's spin was chosen at a k-point that splits degenerate levels, and in PBEsol unless another came close there, so a higher one may be the true one."], "caution": "Some of these results are doubtful; see the notes after them.", "values": {"host_band_gap_eV": 2.13, "stable_charges": [0, -1], "further_charges_may_be_stable": true, "transition_levels": [{"charges": "0/-1", "above_valence_band_eV": 1.44, "below_conduction_band_eV": 0.69}], "formation_energy_with_fermi_level_at_valence_band_top_eV": {"0": 1.85, "-1": 3.29}, "formation_energy_with_fermi_level_in_mid_gap_eV": 1.85, "growth_for_these_energies": {"favours_the_defect": "most", "chemical_potentials_from_elements_at_0_K_eV": {"O": -1.83}, "in_equilibrium_with": ["elemental Rh", "solid La₂O₃ from the Materials Project"]}, "opposite_growth": {"chemical_potentials_from_elements_at_0_K_eV": {"O": -1.1}, "in_equilibrium_with": ["O₂ gas at 1000 K and 1 bar"], "adds_to_formation_energy_eV": 0.73}, "unpaired_electrons": {"0": 0, "-1": 1}, "capture_of_a_carrier": {"charge_before": -1, "captures": "hole", "zero_phonon_line_eV": 1.44, "relaxation_energy_eV": 0.22, "mean_phonon_energy_meV": 35, "huang_rhys_factor": 6.2, "classical_barrier_to_nonradiative_capture_eV": 1.73, "emission_peak_if_radiative_eV": 1.23, "emission_width_at_300_K_eV": 0.27}}, "structure": {"cell": {"a": 5.751, "b": 7.904, "c": 5.516}, "sites": [["La", "4c", 0.0616, 0.25, 0.4843], ["Rh", "4a", 0, 0, 0], ["O", "4c", 0.4759, 0.25, 0.5966], ["O", "8d", 0.2004, 0.5493, 0.6951]], "relaxed_in": "r²SCAN", "starting_structure": "a measured one from the Crystallography Open Database"}, "ground_state": {"method": "r²SCAN", "program": "our DFT code", "energy_above_hull_meV_per_atom": 0, "magnetic_order": "none"}, "notes_on_the_results": {"notes": ["Aligned by the mean electrostatic potential, HSE06's valence-band top lies 1.00 eV below r²SCAN's, and its conduction-band bottom 0.32 eV above r²SCAN's, whose gap is 0.81 eV with the supercell's settings. Unless it is said below, a deep level stays put while those edges move, so its depth changes by that edge's shift.", "It isn't clear whether one of its orbitals shifts with a band edge from r²SCAN to HSE06, which leaves its donor level (between 1.57 and 2.13 eV below the conduction-band bottom) unsettled.", "At a charge of +1, with three unpaired electrons and 59% of the atoms' spin on two Rh, its 2 nearest Rh (at first 2.07 Å away) move about 0.2 Å inwards, and its nearest La (at first 2.40 Å away) moves by under 0.05 Å on average. At a charge of 0, its 2 nearest Rh (at first 2.07 Å away) move about 0.15 Å inwards, and its nearest La (at first 2.40 Å away) moves by under 0.05 Å on average. At a charge of −1, with one unpaired electron and 76% of the atoms' spin on two Rh, its 2 nearest Rh (at first 2.07 Å away) move about 0.25 Å inwards, and its nearest La (at first 2.40 Å away) moves about 0.05 Å inwards.", "At a charge of −1 the defect can capture a hole from the valence-band top, which frees 1.44 eV. The atoms then move, by 1.7 amu^½ Å in mass-weighted distance, and give 0.22 eV to phonons, so the emission peaks at 1.23 eV. Of that relaxation, 0.07 eV is the correction for the cell's size, mostly for the ions' polarisation beyond it. The motion and its forces are only those within the cell. By the forces that set off that motion, the phonons' mean energy is 35 meV, and so the Huang–Rhys factor is 6.2. That makes the band 0.21 eV wide at half its height in the cold, and 0.27 eV at 300 K. The two states' parabolas cross 1.7 eV up, which is the classical barrier to capture without light. Any error in HSE06's gap passes into these energies. Stiff modes rule the phonons' mean energy, so the Huang–Rhys factor is a lower bound. In our tests in GaN, this method's emission peaks were 0.15 to 0.9 eV too low.", "The energy at a charge of +1 turns on whether one of its orbitals shifts with a band edge from r²SCAN to HSE06, so neither that nor its levels are settled. Whether a charge more positive than 0 is stable isn't known, since that turns on an energy that this method can't give.", "These numbers aren't settled, and are only for information. With the Fermi level at the valence-band top, the formation energy came out at 1.28 eV at a charge of +1 and 6.12 eV at −2. Counted from the valence-band top, the runs put the level (+1/0) at 0.56 eV.", "The remaining notes are on the crystal's structure and ground state.", "Learned potentials relaxed some other structures of this formula and put them higher, and DFT didn't calculate them, so one may still be lower.", "In our tests on compounds of Rh, Ir, Pd, Pt or Au with oxygen or a halogen, so narrow a gap in r²SCAN was typically 45 to 65% narrower than HSE06's, which may itself be too wide."]}, "run_times": {"this_property": ["Our DFT code, r²SCAN single point (20 atoms, 36 k-points): 9 s on 4 vCPUs (AMD EPYC).", "Our DFT code, HSE06 single point with band energies (20 atoms, 64 k-points, bands at 1 k-point): 3.4 min on 16 vCPUs (AMD EPYC).", "Our DFT code, r²SCAN single point with band energies (20 atoms, 90 k-points, bands at 4 k-points): 16 s on 4 vCPUs (AMD EPYC).", "Our DFT code, r²SCAN DFPT Γ-point phonons, permittivity and Born charges with their ground state (20 atoms, 96 k-points, further k-points of its own for the field's response): 2.0 min on 16 vCPUs (AMD EPYC).", "pydefect, finite-size charge corrections, 13 runs: 2 to 3 s each on 4 vCPUs, summing to 30 s.", "Its runs, timed or not, include those on the perfect crystal, and any on an element, but not those behind its hull of competing phases."]}}